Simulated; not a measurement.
{"formula": "VF4", "space_group": "Cmmm", "property": "refractive index and optical absorption", "method": {"name": "r²SCAN+U+rVV10 by independent particles, moved to HSE06's gap, without excitons, local fields, phonons or spin–orbit coupling", "program": "dft", "known_error": "We have no test on magnets, and in our tests on 54 other crystals with direct gaps over 1.2 eV, it missed the refractive index measured below the gap by 3% on average."}, "notes": ["In a magnet one shift for all transitions is crude, and those within an ion's own shell, which colour many such crystals, are missing. Local fields would lower the index and the absorption most for light polarised perpendicular to its chains.", "The onsets share the error of HSE06's gap. In our tests on 44 magnetic insulators of 3d metals, HSE06 missed the measured gap, mostly an edge of absorption, by 0.7 eV on average, and was usually too wide.", "Coordinates of k are in the reciprocal axes of the conventional cell.", "The remaining notes are on the crystal's structure and ground state.", "In our tests on five chlorides and bromides, the gap in r²SCAN with a U was up to 1.5 eV too narrow. We have tested no fluoride, whose gap may be several eV too narrow.", "r²SCAN+U+rVV10 can choose the wrong magnetic order, or give one to a crystal that really has none.", "A U can give moments to a compound with one d electron that really has none, as it does the metal SrVO₃, and VO₂, whose ions really pair."], "caution": "Some of these results are doubtful; see the notes after them.", "structure": {"cell": {"a": 5.751, "b": 7.081, "c": 3.019}, "sites": [["V", "2a", 0, 0, 0], ["F", "4h", 0.2111, 0, 0.5], ["F", "4i", 0, 0.2449, 0]], "relaxed_in": "r²SCAN+U+rVV10 (U = 1 eV on V)", "starting_structure": "a calculated one from the Materials Project"}, "values": {"refractive_index_at_long_wavelengths": 1.67, "electronic_permittivity": 2.78, "refractive_index_at_589_nm": 1.69, "refractive_index_at_589_nm_by_polarisation": {"along a": 1.52, "along b": 1.89, "along c": 1.65}, "birefringence_at_long_wavelengths": 0.349, "birefringence_at_589_nm": 0.377, "abbe_number": 37, "onset_of_direct_absorption_at_1_per_μm_eV": 6.13, "onset_above_band_gap_eV": 2.18, "onset_of_direct_absorption_at_10_per_μm_eV": 6.27, "direct_absorption_at_589_nm_per_μm": 0, "efficiency_of_an_ideal_solar_cell_0.5_μm_thick_by_direct_absorption_percent": 0.0}, "ground_state": {"method": "r²SCAN+U+rVV10", "program": "dft", "energy_above_hull_meV_per_atom": 52, "magnetic_order": "ferromagnetic", "kind_of_order_is_decided_in_this_method": false}, "notes_on_the_results": {"notes": ["Every transition is moved up by 1.91 eV, which makes the least direct gap 4.10 eV, as in HSE06. The band gap in HSE06 is 3.95 eV, and without phonons nothing is absorbed between the two.", "The transition across r²SCAN+U+rVV10's least direct gap, at a point near k = (0.71, 0, 0.19), is forbidden or nearly so: its Kane energy 2|p|²/m is under 0.01 eV. The first transition at that point whose mean Kane energy is 1 eV or more lies 2.43 eV higher.", "Direct absorption that is under 1 per μm, but can still matter in a thick piece, begins at the least direct gap of 4.10 eV.", "Some polarisation reaches 1 per μm at 4.11 eV, but from 4.19 to 6.07 eV none does, and only at 6.18 eV do they all. By axis, it is first reached at 6.18 eV along a, 4.11 eV along b and 6.07 eV along c. In between, the strongest absorption falls back to 0.00 per μm, at 4.96 eV.", "Up to 11 eV, the mean ε₂, smoothed by 0.1 eV, has 5 peaks, of which the lowest in energy and the most prominent are 4.1 at 6.5 eV, 5.1 at 7.3 eV, 4.4 at 10.0 eV and 5.2 at 10.9 eV.", "A weaker band lies below the main absorption, and the onset at 1 per μm may be either's.", "The remaining notes are on the crystal's structure and ground state.", "The crystal lies 52 meV per atom above another structure of this formula, a measured one (COD 1539645) in space group P2_1/c.", "The magnetic order is undecided, since the lowest states are too close to rank with confidence."]}, "run_times": {"this_property": ["HSE06 single point with band energies (5 atoms, 147 k-points, bands at 9 k-points, spin-polarised): 12 s on 16 vCPUs (AMD EPYC).", "r²SCAN+U+rVV10 single point with independent-particle optics (5 atoms, 640 k-points, 160-point k-mesh for the optics, 41 bands, k·p interpolation between the k-points, spin-polarised): 33 s on 4 vCPUs (AMD EPYC).", "r²SCAN+U+rVV10 single point with independent-particle optics (5 atoms, 640 k-points, 1 k-point for the optics, 13 empty bands, spin-polarised): 25 s on 4 vCPUs (AMD EPYC).", "Together these used 7.1 vCPU-minutes."]}}